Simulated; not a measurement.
{"formula": "CrP2O6", "space_group": "C2/c", "property": "infrared spectrum", "method": {"name": "r²SCAN+U (U = 1 eV on Cr), from the harmonic vibrations at Γ and the Born charges, with those charges from Berry phases, and with the electronic permittivity in HSE06", "program": "dft", "known_error": "In our tests of r²SCAN on 200 measured infrared and Raman lines of 41 crystals, half of the frequencies were within 1.6% and nine in ten within 7%, soft ones worst, but no intensity was compared with a measurement; none of those tests was on a magnet."}, "notes": ["In our tests HSE06's electronic permittivity was 5% below the measured one in MnO, and 7 to 25% below PBEsol+U's in four oxides.", "By symmetry, the optical modes are 13Ag + 14Bg, seen in Raman spectra alone; and 12Au + 12Bu, seen in infrared spectra alone.", "Only a few kinds of bond are examined in naming a mode's motion, so it may also stretch others.", "The lines are at their harmonic, transverse frequencies. Stability away from Γ wasn't calculated. Intensities are areas, averaged over directions and for a mole of the formula as it's written. A relative one has the largest as 100, and is null where symmetry forbids the line. Brackets give the direction of the field that is absorbed. Only the main shares of the kinetic energy are given.", "The remaining notes are on the crystal's structure and ground state.", "In our tests on oxides, the gap in r²SCAN with a U missed measured ones by 0.5 eV on average, and was about as often too wide as too narrow.", "r²SCAN+U can choose the wrong magnetic order, or give one to a crystal that really has none."], "values": {"infrared_active_lines": 24, "strongest_line_cm-1": 886, "its_intensity_km_per_mol": 1499, "total_intensity_km_per_mol": 6915, "highest_polar_longitudinal_frequency_cm-1": 1340, "lines": [{"frequency_cm-1": 82, "symmetry": "Ag", "relative_intensity": null, "raman_active": true, "kinetic_energy": "O 75%, P 23%"}, {"frequency_cm-1": 89, "symmetry": "Bg", "relative_intensity": null, "raman_active": true, "kinetic_energy": "O 63%, P 33%"}, {"frequency_cm-1": 94, "symmetry": "Bu (⊥ b)", "relative_intensity": 0, "raman_active": false, "kinetic_energy": "O 92%"}, {"frequency_cm-1": 104, "symmetry": "Au (∥ b)", "relative_intensity": 2, "raman_active": false, "kinetic_energy": "O 61%, Cr 28%"}, {"frequency_cm-1": 132, "symmetry": "Ag", "relative_intensity": null, "raman_active": true, "kinetic_energy": "O 47%, Cr 39%"}, {"frequency_cm-1": 151, "symmetry": "Bg", "relative_intensity": null, "raman_active": true, "kinetic_energy": "Cr 48%, O 42%"}, {"frequency_cm-1": 170, "symmetry": "Bu (⊥ b)", "relative_intensity": 0, "raman_active": false, "kinetic_energy": "O 70%, Cr 21%"}, {"frequency_cm-1": 175, "symmetry": "Ag", "relative_intensity": null, "raman_active": true, "kinetic_energy": "O 63%, P 37%"}, {"frequency_cm-1": 196, "symmetry": "Ag", "relative_intensity": null, "raman_active": true, "kinetic_energy": "O 55%, Cr 34%"}, {"frequency_cm-1": 203, "symmetry": "Bg", "relative_intensity": null, "raman_active": true, "kinetic_energy": "Cr 54%, O 44%"}, {"frequency_cm-1": 228, "symmetry": "Au (∥ b)", "relative_intensity": 4, "raman_active": false, "kinetic_energy": "O 56%, Cr 36%"}, {"frequency_cm-1": 239, "symmetry": "Bu (⊥ b)", "relative_intensity": 3, "raman_active": false, "kinetic_energy": "O 50%, Cr 39%"}, {"frequency_cm-1": 244, "symmetry": "Bg", "relative_intensity": null, "raman_active": true, "kinetic_energy": "Cr 48%, O 45%"}, {"frequency_cm-1": 251, "symmetry": "Ag", "relative_intensity": null, "raman_active": true, "kinetic_energy": "O 70%, Cr 22%"}, {"frequency_cm-1": 270, "symmetry": "Bu (⊥ b)", "relative_intensity": 13, "raman_active": false, "kinetic_energy": "Cr 52%, O 44%"}, {"frequency_cm-1": 303, "symmetry": "Au (∥ b)", "relative_intensity": 1, "raman_active": false, "kinetic_energy": "O 78%, P 17%"}, {"frequency_cm-1": 305, "symmetry": "Bg", "relative_intensity": null, "raman_active": true, "kinetic_energy": "O 75%, P 16%"}, {"frequency_cm-1": 327, "symmetry": "Au (∥ b)", "relative_intensity": 3, "raman_active": false, "kinetic_energy": "O 92%"}, {"frequency_cm-1": 342, "symmetry": "Bg", "relative_intensity": null, "raman_active": true, "kinetic_energy": "O 87%"}, {"frequency_cm-1": 358, "symmetry": "Bu (⊥ b)", "relative_intensity": 0, "raman_active": false, "kinetic_energy": "O 79%, P 15%"}, {"frequency_cm-1": 358, "symmetry": "Bg", "relative_intensity": null, "raman_active": true, "kinetic_energy": "O 77%, Cr 18%"}, {"frequency_cm-1": 364, "symmetry": "Ag", "relative_intensity": null, "raman_active": true, "kinetic_energy": "O 83%, P 17%"}, {"frequency_cm-1": 378, "symmetry": "Au (∥ b)", "relative_intensity": 0, "raman_active": false, "kinetic_energy": "O 87%"}, {"frequency_cm-1": 385, "symmetry": "Ag", "relative_intensity": null, "raman_active": true, "kinetic_energy": "O 91%"}, {"frequency_cm-1": 396, "symmetry": "Bu (⊥ b)", "relative_intensity": 9, "raman_active": false, "kinetic_energy": "O 70%, P 15%"}, {"frequency_cm-1": 463, "symmetry": "Bg", "relative_intensity": null, "raman_active": true, "kinetic_energy": "O 64%, P 30%"}, {"frequency_cm-1": 468, "symmetry": "Au (∥ b)", "relative_intensity": 2, "raman_active": false, "kinetic_energy": "O 67%, P 32%"}, {"frequency_cm-1": 469, "symmetry": "Bu (⊥ b)", "relative_intensity": 68, "raman_active": false, "kinetic_energy": "O 67%, P 26%"}, {"frequency_cm-1": 488, "symmetry": "Ag", "relative_intensity": null, "raman_active": true, "kinetic_energy": "O 71%, P 29%"}, {"frequency_cm-1": 498, "symmetry": "Au (∥ b)", "relative_intensity": 21, "raman_active": false, "kinetic_energy": "O 70%, P 30%"}, {"frequency_cm-1": 531, "symmetry": "Bu (⊥ b)", "relative_intensity": 2, "raman_active": false, "kinetic_energy": "O 59%, P 38%"}, {"frequency_cm-1": 545, "symmetry": "Bg", "relative_intensity": null, "raman_active": true, "kinetic_energy": "O 75%, P 23%"}, {"frequency_cm-1": 557, "symmetry": "Ag", "relative_intensity": null, "raman_active": true, "kinetic_energy": "O 65%, P 34%"}, {"frequency_cm-1": 568, "symmetry": "Bg", "relative_intensity": null, "raman_active": true, "kinetic_energy": "O 87%"}, {"frequency_cm-1": 570, "symmetry": "Au (∥ b)", "relative_intensity": 1, "raman_active": false, "kinetic_energy": "O 97%"}, {"frequency_cm-1": 687, "symmetry": "Bu (⊥ b)", "relative_intensity": 9, "raman_active": false, "kinetic_energy": "O 67%, P 31%"}, {"frequency_cm-1": 704, "symmetry": "Ag", "relative_intensity": null, "raman_active": true, "kinetic_energy": "O 70%, P 30%"}, {"frequency_cm-1": 767, "symmetry": "Bg", "relative_intensity": null, "raman_active": true, "kinetic_energy": "P 84%, O 16%", "motion": "stretches P–O"}, {"frequency_cm-1": 768, "symmetry": "Au (∥ b)", "relative_intensity": 0, "raman_active": false, "kinetic_energy": "P 84%, O 16%", "motion": "stretches P–O"}, {"frequency_cm-1": 886, "symmetry": "Bu (⊥ b)", "relative_intensity": 100, "raman_active": false, "kinetic_energy": "O 86%", "motion": "stretches P–O"}, {"frequency_cm-1": 887, "symmetry": "Ag", "relative_intensity": null, "raman_active": true, "kinetic_energy": "O 85%", "motion": "stretches P–O"}, {"frequency_cm-1": 1002, "symmetry": "Bg", "relative_intensity": null, "raman_active": true, "kinetic_energy": "O 74%, P 26%", "motion": "stretches P–O"}, {"frequency_cm-1": 1032, "symmetry": "Au (∥ b)", "relative_intensity": 25, "raman_active": false, "kinetic_energy": "O 75%, P 25%", "motion": "stretches P–O"}, {"frequency_cm-1": 1064, "symmetry": "Au (∥ b)", "relative_intensity": 22, "raman_active": false, "kinetic_energy": "O 96%", "motion": "stretches P–O"}, {"frequency_cm-1": 1075, "symmetry": "Bg", "relative_intensity": null, "raman_active": true, "kinetic_energy": "O 93%", "motion": "stretches P–O"}, {"frequency_cm-1": 1086, "symmetry": "Bu (⊥ b)", "relative_intensity": 63, "raman_active": false, "kinetic_energy": "O 67%, P 33%", "motion": "stretches P–O"}, {"frequency_cm-1": 1145, "symmetry": "Ag", "relative_intensity": null, "raman_active": true, "kinetic_energy": "O 67%, P 33%", "motion": "stretches P–O"}, {"frequency_cm-1": 1239, "symmetry": "Bg", "relative_intensity": null, "raman_active": true, "kinetic_energy": "O 56%, P 44%", "motion": "stretches P–O"}, {"frequency_cm-1": 1246, "symmetry": "Ag", "relative_intensity": null, "raman_active": true, "kinetic_energy": "O 58%, P 42%", "motion": "stretches P–O"}, {"frequency_cm-1": 1257, "symmetry": "Au (∥ b)", "relative_intensity": 66, "raman_active": false, "kinetic_energy": "O 58%, P 42%", "motion": "stretches P–O"}, {"frequency_cm-1": 1262, "symmetry": "Bu (⊥ b)", "relative_intensity": 45, "raman_active": false, "kinetic_energy": "O 57%, P 42%", "motion": "stretches P–O"}]}, "structure": {"cell": {"a": 10.193, "b": 9.018, "c": 4.966, "beta": 109.51}, "sites": [["Cr", "4e", 0, 0.1118, 0.25], ["P", "8f", 0.2154, 0.4083, 0.2352], ["O", "8f", 0.1277, 0.0796, 0.658], ["O", "8f", 0.1509, 0.2598, 0.1846], ["O", "8f", 0.1558, 0.4958, 0.4508]], "relaxed_in": "r²SCAN+U (U = 1 eV on Cr)", "starting_structure": "a calculated one from the Materials Project"}, "ground_state": {"method": "r²SCAN+U", "program": "dft", "energy_above_hull_meV_per_atom": 79, "magnetic_order": "antiferromagnetic"}, "notes_on_the_results": {"notes": ["The Born charges, as means over directions and each element's atoms, are 2.36 for Cr, 3.80 for P and −1.66 for O. A line's dipole needn't follow from the mean Born charges, since their principal values run from −3.43 to −0.90 for O.", "The remaining notes are on the crystal's structure and ground state.", "Another structure of this formula, one from the Materials Project in space group C2/c too but with its atoms arranged differently, lies 28 meV per atom below the crystal."]}, "run_times": {"this_property": ["r²SCAN+U finite-difference Γ-point phonons with their ground state (18 atoms, 75 k-points, spin-polarised): 7.6 min on 16 vCPUs (AMD EPYC).", "r²SCAN+U single point with Berry-phase polarisation, 28 runs (18 atoms, 150 k-points, spin-polarised): 15 to 80 s each on 16 vCPUs, summing to 15 min.", "HSE06 single point (18 atoms, 24 k-points, spin-polarised): 2.4 min on 16 vCPUs (AMD EPYC).", "HSE06 DFPT permittivity and Born charges with their ground state (18 atoms, 24 k-points, further k-points of its own for the field's response, spin-polarised): 6.2 min on 32 vCPUs (Intel Xeon).", "Together these used 10 vCPU-hours."]}}